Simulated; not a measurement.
{"formula": "Mg2Ni2PtZn5", "space_group": "P4/mbm", "property": "plasma frequency and Fermi velocity", "method": {"name": "r²SCAN", "program": "The DFT code and BoltzTraP2 26.3.1", "known_error": "In our tests on 28 metals, its plasma frequencies missed the measured ones by 13% in the median and were mostly too high, most of all in the magnets Fe and FeSn, at 1.7 and 2.6 times the measured."}, "notes": ["BoltzTraP2 interpolated the bands from 1224 irreducible k-points. The sums over the Fermi surface are at 300 K, without spin–orbit coupling. The plasma frequency is Drude's, unscreened. All electrons are taken to have one mean free path λ, which isn't calculated. Correlations that make electrons heavier are left out."], "structure": {"cell": {"a": 8.648, "c": 3.814}, "sites": [["Mg", "4g", 0.1765, 0.6765, 0], ["Ni", "4g", 0.3833, 0.8833, 0], ["Pt", "2a", 0, 0, 0], ["Zn", "2c", 0, 0.5, 0.5], ["Zn", "8j", 0.0702, 0.204, 0.5]], "relaxed_in": "r²SCAN", "starting_structure": "a calculated one from the Alexandria database"}, "values": {"plasma_frequency_eV": 4.65, "rms_fermi_velocity_1e5_m_per_s": 6.36, "resistivity_times_mean_free_path_1e-16_ohm_m2": 15.6, "lowest_plasma_frequency_eV": 4.1, "highest_plasma_frequency_eV": 5.59, "resistivity_times_mean_free_path_along_best_axis_1e-16_ohm_m2": 12.2, "resistivity_times_mean_free_path_along_worst_axis_1e-16_ohm_m2": 18.1}, "ground_state": {"method": "r²SCAN", "program": "dft", "energy_above_hull_meV_per_atom": 87, "magnetic_order": "none"}, "notes_on_the_results": {"notes": ["The plasma frequency is 4.10 eV in the ab plane and 5.59 along c, with a root mean square of 4.65. On their own k-mesh, these sums have 0.29 states per eV and atom at the Fermi level.", "The resistivity times λ is 18.1 × 10⁻¹⁶ Ω m² in the ab plane and 12.2 along c, with a harmonic mean of 15.6."]}, "run_times": {"this_property": ["r²SCAN single point with band energies, 10 runs (20 atoms, 160 k-points): from 21 s (bands at 40 k-points) to 70 s (bands at 320 k-points) on 16 vCPUs (Intel Xeon), summing to 8.3 min.", "BoltzTraP2, band interpolation and Boltzmann transport, 5 runs (20 atoms): from 4 s (9 bands, 40 irreducible k-points) to 23 s (11 bands, 1,224 irreducible k-points) on 4 vCPUs (AMD EPYC), summing to 54 s.", "Together these used 2.3 vCPU-hours."]}}